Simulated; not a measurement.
{"series": "H replaced by X (7.9 per nm², or 1/2 for each (1×1) cell of the unreconstructed face), on diamond(100)-(2×1), with one H on each dimer atom", "what_changes": "the halogen X", "about": "These values are gathered from the members' own records, and the series may have further members that aren't given here. A pair of members is compared in the methods that have both. The methods disagree on it if two put it in opposite orders, each by more than any stated margin, and it's otherwise too close to tell if one is within that margin. Signs are counted likewise. A percentage is null where the mean size is within the margin. Agreement between methods doesn't show that they're right.", "quantities": [{"quantity": "the mean energy of H(surface) + HX(g) → X(surface) + H₂(g), in eV", "methods_and_checks": ["r²SCAN+rVV10, on the lowest structures that a search on learned potentials and DFT's relaxations found. A mean or a change counts from the starting surface. RPBE, rev-vdW-DF2 and HSE06 are single points on the r²SCAN+rVV10 structures and lattice, and of those only rev-vdW-DF2 has dispersion. The cell keeps the untreated lattice, so a modified layer can be strained. Energies have no zero-point, thermal or spin–orbit terms, and none is a barrier. Against measurements, r²SCAN+rVV10 overbound atoms on metals by a mean 12% of their bonds (28% for halogens), where RPBE erred by 5%, and its shifts of levels were off by 38%. Both missed our marks. No binding energy was checked on a semiconductor."], "members": [{"member": "F", "note": "The added atoms lie on the surface, and break none of its back bonds.", "r²SCAN+rVV10": 0.72, "RPBE": 0.92, "rev-vdW-DF2": 0.71, "HSE06": 0.92}, {"member": "Cl", "note": "The added atoms lie on the surface, and break none of its back bonds.", "r²SCAN+rVV10": 0.73, "RPBE": 1.16, "rev-vdW-DF2": 0.67, "HSE06": 1.04}, {"member": "Br", "note": "The added atoms lie on the surface, and break none of its back bonds.", "r²SCAN+rVV10": 0.78, "RPBE": 1.3, "rev-vdW-DF2": 0.73, "HSE06": 1.15}, {"member": "I", "note": "The added atoms lie on the surface, and break none of its back bonds.", "r²SCAN+rVV10": 1.12, "RPBE": 1.74, "rev-vdW-DF2": 1.05, "HSE06": 1.53}], "agreement": {"margin": 0.03, "all methods": {"on_each_member's_sign": {"agree": 4, "disagree": 0}, "on_each_pair's_order": {"agree": 4, "disagree": 1, "too_close_to_tell": 1}}, "RPBE against r²SCAN+rVV10": {"on_each_member's_sign": {"agree": 4, "disagree": 0}, "on_each_pair's_order": {"agree": 5, "disagree": 0, "too_close_to_tell": 1}, "mean_difference": 0.443, "mean_absolute_difference_as_percent_of_the_mean_size": 52.8, "mean_absolute_difference_in_changes_between_members_as_percent_of_their_mean_size": 108.0}, "rev-vdW-DF2 against r²SCAN+rVV10": {"on_each_member's_sign": {"agree": 4, "disagree": 0}, "on_each_pair's_order": {"agree": 4, "disagree": 0, "too_close_to_tell": 2}, "mean_difference": -0.0475, "mean_absolute_difference_as_percent_of_the_mean_size": 5.7, "mean_absolute_difference_in_changes_between_members_as_percent_of_their_mean_size": 15.2}, "HSE06 against r²SCAN+rVV10": {"on_each_member's_sign": {"agree": 4, "disagree": 0}, "on_each_pair's_order": {"agree": 5, "disagree": 0, "too_close_to_tell": 1}, "mean_difference": 0.323, "mean_absolute_difference_as_percent_of_the_mean_size": 38.5, "mean_absolute_difference_in_changes_between_members_as_percent_of_their_mean_size": 55.2}}}, {"quantity": "the rise of the vacuum level over the slab's inside, in eV", "methods_and_checks": ["r²SCAN+rVV10, on the lowest structures that a search on learned potentials and DFT's relaxations found. A mean or a change counts from the starting surface. RPBE, rev-vdW-DF2 and HSE06 are single points on the r²SCAN+rVV10 structures and lattice, and of those only rev-vdW-DF2 has dispersion. The cell keeps the untreated lattice, so a modified layer can be strained. Energies have no zero-point, thermal or spin–orbit terms, and none is a barrier. Against measurements, r²SCAN+rVV10 overbound atoms on metals by a mean 12% of their bonds (28% for halogens), where RPBE erred by 5%, and its shifts of levels were off by 38%. Both missed our marks. No binding energy was checked on a semiconductor."], "members": [{"member": "F", "r²SCAN+rVV10": 2.34, "RPBE": 2.25, "rev-vdW-DF2": 2.27, "HSE06": 2.47}, {"member": "Cl", "r²SCAN+rVV10": 2.22, "RPBE": 2.13, "rev-vdW-DF2": 2.08, "HSE06": 2.26}, {"member": "Br", "r²SCAN+rVV10": 2.07, "RPBE": 1.94, "rev-vdW-DF2": 1.89, "HSE06": 2.07}, {"member": "I", "r²SCAN+rVV10": 1.72, "RPBE": 1.6, "rev-vdW-DF2": 1.55, "HSE06": 1.7}], "agreement": {"margin": 0.03, "all methods": {"on_each_member's_sign": {"agree": 4, "disagree": 0}, "on_each_pair's_order": {"agree": 6, "disagree": 0}}, "RPBE against r²SCAN+rVV10": {"on_each_member's_sign": {"agree": 4, "disagree": 0}, "on_each_pair's_order": {"agree": 6, "disagree": 0}, "mean_difference": -0.107, "mean_absolute_difference_as_percent_of_the_mean_size": 5.1, "mean_absolute_difference_in_changes_between_members_as_percent_of_their_mean_size": 7.5}, "rev-vdW-DF2 against r²SCAN+rVV10": {"on_each_member's_sign": {"agree": 4, "disagree": 0}, "on_each_pair's_order": {"agree": 6, "disagree": 0}, "mean_difference": -0.14, "mean_absolute_difference_as_percent_of_the_mean_size": 6.7, "mean_absolute_difference_in_changes_between_members_as_percent_of_their_mean_size": 17.9}, "HSE06 against r²SCAN+rVV10": {"on_each_member's_sign": {"agree": 4, "disagree": 0}, "on_each_pair's_order": {"agree": 6, "disagree": 0}, "mean_difference": 0.0375, "mean_absolute_difference_as_percent_of_the_mean_size": 2.3, "mean_absolute_difference_in_changes_between_members_as_percent_of_their_mean_size": 24.4}}}, {"quantity": "the energy to take off CX(g), in eV", "methods_and_checks": ["r²SCAN+rVV10. Each value is one local removal from the lowest structure that a search found, with ligands from within 5 Å. What stays behind was only relaxed, so a value is an upper bound, and can jump by several eV between members with the atom that was within reach and how well its hole heals. All the methods share those structures, so their agreement doesn't make such a jump a trend in etching. None has been checked against a measurement. RPBE, rev-vdW-DF2 and HSE06 are single points on the r²SCAN+rVV10 structures and lattice, and of those only rev-vdW-DF2 has dispersion. The cell keeps the untreated lattice, so a modified layer can be strained. Energies have no zero-point, thermal or spin–orbit terms, and none is a barrier."], "members": [{"member": "F", "note": "Bonds cut: 3 C–C. It had 1 of its 1 ligand already.", "r²SCAN+rVV10": 9.18, "RPBE": 8.25, "rev-vdW-DF2": 9.14, "HSE06": 9.43}, {"member": "Cl", "note": "Bonds cut: 3 C–C, 1 C–H and 1 C–Cl. It had none of its 1 ligand, and took 1 from other atoms.", "r²SCAN+rVV10": 9.07, "RPBE": 7.64, "rev-vdW-DF2": 9.0, "HSE06": 9.18}, {"member": "Br", "note": "Bonds cut: 3 C–C. It had 1 of its 1 ligand already.", "r²SCAN+rVV10": 9.01, "RPBE": 7.47, "rev-vdW-DF2": 8.92, "HSE06": 9.06}, {"member": "I", "note": "Bonds cut: 3 C–C. It had 1 of its 1 ligand already.", "r²SCAN+rVV10": 7.93, "RPBE": 6.24, "rev-vdW-DF2": 7.85, "HSE06": 8.04}], "agreement": {"margin": 0.03, "all methods": {"on_each_member's_sign": {"agree": 4, "disagree": 0}, "on_each_pair's_order": {"agree": 6, "disagree": 0}}, "RPBE against r²SCAN+rVV10": {"on_each_member's_sign": {"agree": 4, "disagree": 0}, "on_each_pair's_order": {"agree": 6, "disagree": 0}, "mean_difference": -1.4, "mean_absolute_difference_as_percent_of_the_mean_size": 15.9, "mean_absolute_difference_in_changes_between_members_as_percent_of_their_mean_size": 62.7}, "rev-vdW-DF2 against r²SCAN+rVV10": {"on_each_member's_sign": {"agree": 4, "disagree": 0}, "on_each_pair's_order": {"agree": 6, "disagree": 0}, "mean_difference": -0.07, "mean_absolute_difference_as_percent_of_the_mean_size": 0.8, "mean_absolute_difference_in_changes_between_members_as_percent_of_their_mean_size": 4.2}, "HSE06 against r²SCAN+rVV10": {"on_each_member's_sign": {"agree": 4, "disagree": 0}, "on_each_pair's_order": {"agree": 6, "disagree": 0}, "mean_difference": 0.13, "mean_absolute_difference_as_percent_of_the_mean_size": 1.5, "mean_absolute_difference_in_changes_between_members_as_percent_of_their_mean_size": 15.7}}}, {"quantity": "the energy to take off CX₂(g), in eV", "methods_and_checks": ["r²SCAN+rVV10. Each value is one local removal from the lowest structure that a search found, with ligands from within 5 Å. What stays behind was only relaxed, so a value is an upper bound, and can jump by several eV between members with the atom that was within reach and how well its hole heals. All the methods share those structures, so their agreement doesn't make such a jump a trend in etching. None has been checked against a measurement. RPBE, rev-vdW-DF2 and HSE06 are single points on the r²SCAN+rVV10 structures and lattice, and of those only rev-vdW-DF2 has dispersion. The cell keeps the untreated lattice, so a modified layer can be strained. Energies have no zero-point, thermal or spin–orbit terms, and none is a barrier."], "members": [{"member": "F", "note": "Bonds cut: 3 C–C, 1 C–H and 2 C–F. It had none of its 2 ligands, and took 2 from other atoms.", "r²SCAN+rVV10": 8.44, "RPBE": 7.33, "rev-vdW-DF2": 8.39, "HSE06": 8.53}, {"member": "Cl", "note": "Bonds cut: 3 C–C, 1 C–H and 2 C–Cl. It had none of its 2 ligands, and took 2 from other atoms.", "r²SCAN+rVV10": 9.65, "RPBE": 7.79, "rev-vdW-DF2": 9.5, "HSE06": 9.38}, {"member": "Br", "note": "Bonds cut: 3 C–C, 1 C–H and 2 C–Br. It had none of its 2 ligands, and took 2 from other atoms.", "r²SCAN+rVV10": 8.42, "RPBE": 6.27, "rev-vdW-DF2": 8.3, "HSE06": 8.17}, {"member": "I", "note": "Bonds cut: 3 C–C, 1 C–H and 2 C–I. It had none of its 2 ligands, and took 2 from other atoms.", "r²SCAN+rVV10": 6.51, "RPBE": 4.14, "rev-vdW-DF2": 6.52, "HSE06": 6.31}], "agreement": {"margin": 0.03, "all methods": {"on_each_member's_sign": {"agree": 4, "disagree": 0}, "on_each_pair's_order": {"agree": 5, "disagree": 0, "too_close_to_tell": 1}}, "RPBE against r²SCAN+rVV10": {"on_each_member's_sign": {"agree": 4, "disagree": 0}, "on_each_pair's_order": {"agree": 5, "disagree": 0, "too_close_to_tell": 1}, "mean_difference": -1.87, "mean_absolute_difference_as_percent_of_the_mean_size": 22.7, "mean_absolute_difference_in_changes_between_members_as_percent_of_their_mean_size": 43.1}, "rev-vdW-DF2 against r²SCAN+rVV10": {"on_each_member's_sign": {"agree": 4, "disagree": 0}, "on_each_pair's_order": {"agree": 5, "disagree": 0, "too_close_to_tell": 1}, "mean_difference": -0.0775, "mean_absolute_difference_as_percent_of_the_mean_size": 1.0, "mean_absolute_difference_in_changes_between_members_as_percent_of_their_mean_size": 5.8}, "HSE06 against r²SCAN+rVV10": {"on_each_member's_sign": {"agree": 4, "disagree": 0}, "on_each_pair's_order": {"agree": 5, "disagree": 0, "too_close_to_tell": 1}, "mean_difference": -0.157, "mean_absolute_difference_as_percent_of_the_mean_size": 2.5, "mean_absolute_difference_in_changes_between_members_as_percent_of_their_mean_size": 12.0}}}, {"quantity": "the energy to take off CX₄(g), in eV", "methods_and_checks": ["r²SCAN+rVV10. Each value is one local removal from the lowest structure that a search found, with ligands from within 5 Å. What stays behind was only relaxed, so a value is an upper bound, and can jump by several eV between members with the atom that was within reach and how well its hole heals. All the methods share those structures, so their agreement doesn't make such a jump a trend in etching. None has been checked against a measurement. RPBE, rev-vdW-DF2 and HSE06 are single points on the r²SCAN+rVV10 structures and lattice, and of those only rev-vdW-DF2 has dispersion. The cell keeps the untreated lattice, so a modified layer can be strained. Energies have no zero-point, thermal or spin–orbit terms, and none is a barrier."], "members": [{"member": "F", "note": "Bonds cut: 3 C–C, 1 C–H and 4 C–F. It had none of its 4 ligands, and took 4 from other atoms.", "r²SCAN+rVV10": 8.36, "RPBE": 7.16, "rev-vdW-DF2": 8.44, "HSE06": 8.26}, {"member": "Cl", "note": "Bonds cut: 3 C–C, 1 C–H and 4 C–Cl. It had none of its 4 ligands, and took 4 from other atoms.", "r²SCAN+rVV10": 9.68, "RPBE": 7.1, "rev-vdW-DF2": 9.55, "HSE06": 9.01}, {"member": "Br", "note": "Bonds cut: 3 C–C, 1 C–H and 4 C–Br. It had none of its 4 ligands, and took 4 from other atoms.", "r²SCAN+rVV10": 9.06, "RPBE": 6.02, "rev-vdW-DF2": 8.88, "HSE06": 8.19}, {"member": "I", "note": "Bonds cut: 3 C–C and 3 C–I. It had 1 of its 4 ligands, and took 3 from other atoms.", "r²SCAN+rVV10": 7.28, "RPBE": 3.83, "rev-vdW-DF2": 7.49, "HSE06": 6.58}], "agreement": {"margin": 0.03, "all methods": {"on_each_member's_sign": {"agree": 4, "disagree": 0}, "on_each_pair's_order": {"agree": 4, "disagree": 2}}, "RPBE against r²SCAN+rVV10": {"on_each_member's_sign": {"agree": 4, "disagree": 0}, "on_each_pair's_order": {"agree": 4, "disagree": 2}, "mean_difference": -2.57, "mean_absolute_difference_as_percent_of_the_mean_size": 29.9, "mean_absolute_difference_in_changes_between_members_as_percent_of_their_mean_size": 91.3}, "rev-vdW-DF2 against r²SCAN+rVV10": {"on_each_member's_sign": {"agree": 4, "disagree": 0}, "on_each_pair's_order": {"agree": 6, "disagree": 0}, "mean_difference": -0.005, "mean_absolute_difference_as_percent_of_the_mean_size": 1.7, "mean_absolute_difference_in_changes_between_members_as_percent_of_their_mean_size": 17.5}, "HSE06 against r²SCAN+rVV10": {"on_each_member's_sign": {"agree": 4, "disagree": 0}, "on_each_pair's_order": {"agree": 5, "disagree": 1}, "mean_difference": -0.585, "mean_absolute_difference_as_percent_of_the_mean_size": 6.8, "mean_absolute_difference_in_changes_between_members_as_percent_of_their_mean_size": 29.6}}}]}